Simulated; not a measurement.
{"formula": "RbCu2MnCl8", "space_group": "P-1", "property": "refractive index and optical absorption", "method": {"name": "r²SCAN+U+rVV10 by independent particles, moved to HSE06's gap, without excitons, local fields, phonons or spin–orbit coupling", "program": "dft", "known_error": "We have no test on magnets, and in our tests on 54 other crystals with direct gaps over 1.2 eV, it missed the refractive index measured below the gap by 3% on average."}, "notes": ["HSE06 can hold up moments and open a false gap in a compound that is really a metal, as many with one d electron or a mixed valence are.", "The onsets share the error of HSE06's gap. In our tests on 44 magnetic insulators of 3d metals, HSE06 missed the measured gap, mostly an edge of absorption, by 0.7 eV on average, and was usually too wide.", "The remaining notes are on the crystal's structure and ground state.", "r²SCAN binds monovalent Cu in halides too weakly against divalent Cu and the metal, by 0.3 to 0.5 eV for each Cu atom in our tests against measurement. So it makes the real CuCl, CuBr and CuI unstable, and halides with less Cu too stable.", "r²SCAN+U+rVV10 can choose the wrong magnetic order, or give one to a crystal that really has none."], "caution": "Some of these results are doubtful; see the notes after them.", "values": {"refractive_index_at_long_wavelengths": 1.98, "electronic_permittivity": 3.91, "refractive_index_at_589_nm": 2.15, "refractive_index_at_589_nm_by_polarisation": {"at 29° from a": 1.86, "at 21° from b": 2.18, "at 55° from c": 2.36}, "birefringence_at_long_wavelengths": 0.256, "birefringence_at_589_nm": 0.503, "abbe_number": null, "onset_of_direct_absorption_at_1_per_μm_eV": 1.75, "onset_above_band_gap_eV": 0.11, "onset_of_direct_absorption_at_10_per_μm_eV": 2.47, "direct_absorption_at_589_nm_per_μm": 2.2, "efficiency_of_an_ideal_solar_cell_0.5_μm_thick_by_direct_absorption_percent": 25.2}, "structure": {"cell": {"a": 5.822, "b": 6.34, "c": 8.51, "alpha": 73.6, "beta": 77.04, "gamma": 86.08}, "sites": [["Rb", "1a", 0, 0, 0], ["Cu", "2i", 0.5444, 0.5017, 0.7962], ["Mn", "1g", 0, 0.5, 0.5], ["Cl", "2i", 0.1372, 0.5213, 0.7639], ["Cl", "2i", 0.2665, 0.7655, 0.3289], ["Cl", "2i", 0.29, 0.2439, 0.4503], ["Cl", "2i", 0.474, 0.2454, 0.0524]], "relaxed_in": "r²SCAN+U+rVV10 (U = 1.7 eV on Mn)", "starting_structure": "a calculated one from the Alexandria database"}, "ground_state": {"method": "r²SCAN+U+rVV10", "program": "dft", "energy_above_hull_meV_per_atom": 59, "magnetic_order": "antiferromagnetic"}, "notes_on_the_results": {"notes": ["Every transition is moved up by 1.24 eV, which makes the least direct gap 1.70 eV, as in HSE06. The band gap in HSE06 is 1.65 eV, and without phonons nothing is absorbed between the two.", "The transition across r²SCAN+U+rVV10's least direct gap is forbidden or nearly so: its Kane energy 2|p|²/m is under 0.01 eV. No transition at that point up to 3.0 eV higher has a mean Kane energy of 1 eV.", "Some polarisation reaches 1 per μm at 1.73 eV, and at 1.88 eV all of them do, a spread of 0.15 eV. The first polarisation lies at 39° from a and the last at 32° from c, 83° apart.", "Up to 9 eV, the mean ε₂, smoothed by 0.1 eV, has peaks of 2.2 at 2.6 eV, 2.3 at 4.2 eV, 1.7 at 4.8 eV and 2.0 at 5.9 eV.", "Light of 589 nm lies above the direct gap, so the index there is the real part of a complex one, which we haven't tested and which can change fast with the wavelength. The mean index rises by 0.0933 from 656 to 486 nm, for an Abbe number of 12.3, which doesn't count, since the crystal absorbs at or near those wavelengths.", "Sunlight (AM1.5G) offers 24.2 mA/cm² above the band gap of 1.65 eV, of which a film 500 nm thick on a mirror, with no reflection at its front, absorbs 20.4 by direct transitions. With only the radiative loss of a perfect absorber with that gap, a film's efficiency would be 25.2%. That is as uncertain as the absorption near the edge.", "The shift exceeds the gap that it corrects, so the strength of the absorption near the edge is uncertain. Where that absorption is strong, the index is uncertain too, even at long wavelengths. In a magnet one shift for all transitions is crude, and those within an ion's own shell, which colour many such crystals, are missing.", "The remaining notes are on the crystal's structure and ground state.", "The crystal's relaxation moved far from the starting structure.", "The crystal has moments on Cu, which has no U, and in our tests on such compounds the gap in r²SCAN+U+rVV10 was typically a third of HSE06's."]}, "run_times": {"this_property": ["HSE06 single point with band energies (24 atoms, 18 k-points, bands at 8 k-points, spin-polarised): 2.4 min on 32 vCPUs (Intel Xeon).", "r²SCAN+U+rVV10 single point with independent-particle optics (24 atoms, 72 k-points, 236 bands, k·p interpolation between the k-points, spin-polarised): 3.0 min on 16 vCPUs (Intel Xeon).", "r²SCAN+U+rVV10 single point with independent-particle optics (24 atoms, 72 k-points, 1 k-point for the optics, 40 empty bands, spin-polarised): 2.7 min on 16 vCPUs (Intel Xeon).", "Together these used 2.8 vCPU-hours."]}}